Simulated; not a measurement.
{"formula": "HfIr6Si4", "space_group": "P-6m2", "property": "optical response and colour of a metal", "method": {"name": "r²SCAN", "program": "dft", "known_error": "In our tests on 21 metals, its reflectance near 633 nm missed the measured one by 4 percentage points in the median, but by 19 to 28 in copper, TiN and AuAl₂, and in an earlier test by 38 in VN."}, "notes": ["The spectrum is that of independent particles, without local fields or spin–orbit coupling. The free electrons' damping isn't calculated, but taken as 0.1 eV. The transitions between bands are smeared by 0.1 eV, and their lifetimes, which would smooth peaks and dips, are left out.", "A reflectance is a flat surface's at normal incidence, and the colour is that of its mirror reflection in daylight. They and ε are means over polarisations. The film is free-standing and has that mean ε, and the sunlight is AM1.5G. The sphere is far smaller than the wavelength, and a value for a range is a mean over photon energy.", "The lowest plasmon is taken as the first energy at which ε₁ rises through zero with an ε₂ under 2, or under 5 if that zero is sharp."], "structure": {"cell": {"a": 6.961, "c": 3.764}, "sites": [["Hf", "1a", 0, 0, 0], ["Ir", "3j", 0.5325, 0.4675, 0], ["Ir", "3k", 0.193, 0.807, 0.5], ["Si", "1c", "1/3", "2/3", 0], ["Si", "3k", 0.8037, 0.1963, 0.5]], "relaxed_in": "r²SCAN", "starting_structure": "a guess, made by putting other elements into another crystal's structure, and relaxing or resizing it with learned potentials"}, "values": {"unscreened_plasma_energy_of_free_electrons_eV": 2.56, "least_unscreened_plasma_energy_over_polarisations_eV": 2.42, "polarisation_of_plasmon_and_onset": "along c", "lowest_plasmon_eV": null, "interband_onset_eV": null, "reflectance_percent": {"450 nm": 44, "550 nm": 49, "633 nm": 50, "650 nm": 50}, "permittivity_at_633_nm": {"ε1": 12, "ε2": 22}, "interband_ε2": {"0.5 eV": 35, "0.75 eV": 34, "1 eV": 22, "1.25 eV": 15, "1.5 eV": 15, "2 eV": 22, "3 eV": 16, "5 eV": 11}, "colour_CIELAB": {"L*": 75, "a*": 0, "b*": 4, "C*": 4}, "sunlight_absorbed_by_an_opaque_piece_percent": 51, "daylight_through_a_10_nm_film_percent": 22, "width_of_hyperbolic_range_eV": 0.0, "absorption_of_a_small_sphere_in_water_um2_per_um3": {"400 to 700 nm": 10, "700 to 1350 nm": 4.6}, "mean_interband_ε2_from_800_to_2500_nm": 23}, "ground_state": {"method": "r²SCAN", "program": "dft", "energy_above_hull_meV_per_atom": 23, "magnetic_order": "none"}, "notes_on_the_results": {"notes": ["The free electrons' plasma energy is 2.56 eV (2.4 across c and 2.8 along c). The plasmon is given for light polarised along c, where the crystal conducts best. That polarisation's ε₁ first rises through zero at 1.00 eV, but with an ε₂ of 16 that is too damped to count as a plasmon. That polarisation has no plasmon up to 24 eV.", "Up to 8 eV, the mean ε₂ of the transitions between bands has a local peak of 22 at 2.0 eV. For light polarised along c, the ε₂ of the transitions between bands is already over 1 at 0.3 eV, the lowest energy that is looked at, so no onset is given.", "At 633 nm, depending on the polarisation, it reflects 51% across c and 47% along c, a contrast of 5 points by the unrounded values.", "Between 0.5 and 5 eV, a small sphere of it in water absorbs with its most prominent peak at 1.11 eV, where its cross-section for each volume is 5.3 μm² per μm³ and ε is 4.7 + 13i for the polarisation that absorbs most. By 5 eV that cross-section has risen further, to 35. The sphere's plasmon needs ε₁ near −3.5 and a small ε₂.", "From 0.52 eV to 1.00 eV, ε₁ is negative for one polarisation and positive for another, and that is the widest of several such stretches. But to count as hyperbolic it has to be larger in size than ε₂ in both, and no such range is 0.05 eV wide. Within that stretch it comes nearest at 0.59 eV, where ε is 10 + 31i across c and −11 + 35i along c."]}, "run_times": {"this_property": ["r²SCAN single point with independent-particle optics (11 atoms, 588 k-points, 158 bands, k·p interpolation between the k-points): 1.9 min on 4 vCPUs (AMD EPYC)."]}}